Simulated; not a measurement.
{"formula": "ZnTiF6", "space_group": "R-3", "property": "Seebeck coefficient against doping and temperature", "of": {"carriers": "holes"}, "method": {"name": "Boltzmann equation at a constant relaxation time, on r²SCAN's bands with spin–orbit coupling", "program": "Our DFT code and BoltzTraP2 26.3.1", "known_error": "In our only tests with gaps over 1 eV in r²SCAN, on three oxides and TiCoSb, whose gaps reach 2.2 eV, it fell short of all 14 measured coefficients, typically by a third."}, "notes": ["BoltzTraP2 interpolated the bands from 224 k-points that symmetry leaves distinct, and misses further points near the edges by about 1 meV.", "Each mass is that of one parabolic band with as many holes and the same conductivity or Seebeck coefficient.", "The values without an axis are for grains of all orientations side by side.", "While one sign of carrier conducts, the coefficient depends on how the relaxation time changes with energy, and not on its length. The second set of values has scattering in proportion to the density of states, which in doped crystals missed measurements by more, nearly always falling short, and sometimes had the wrong sign.", "Doping only moves the Fermi level in the static crystal's bands, which is crude at 10²¹ per cm³. Phonon drag and polarons are left out, and whether the crystal can be so doped or so heated isn't calculated.", "The remaining notes are on the crystal's structure and ground state.", "The gap of a halide in r²SCAN is typically 25 to 35% too narrow, by our tests."], "caution": "Some of these results are doubtful; see the notes after them.", "values": {"net_doping_per_cm3": [1e+18, 1e+19, 1e+20, 1e+21], "seebeck_coefficient_microvolt_per_K": {"300 K": [783, 585, 387, 198], "600 K": [860, 661, 463, 267], "900 K": [889, 690, 492, 294]}, "seebeck_coefficient_with_scattering_by_density_of_states_microvolt_per_K": {"300 K": [716, 517, 321, 139], "600 K": [817, 619, 421, 228], "900 K": [868, 670, 472, 276]}, "seebeck_coefficient_by_axis_microvolt_per_K": {"a": {"300 K": [780, 582, 384, 194], "600 K": [856, 658, 459, 263], "900 K": [886, 688, 489, 291]}, "c": {"300 K": [791, 592, 395, 207], "600 K": [868, 670, 472, 275], "900 K": [895, 696, 498, 299]}}, "conductivity_over_relaxation_time_1e18_per_ohm_m_s": {"300 K": [0.0091, 0.091, 0.91, 8.4], "600 K": [0.0064, 0.064, 0.64, 6.1], "900 K": [0.005, 0.05, 0.5, 4.8]}, "conductivity_over_relaxation_time_by_axis_1e18_per_ohm_m_s": {"a": {"300 K": [0.0098, 0.098, 0.97, 9.0], "600 K": [0.0066, 0.066, 0.66, 6.3], "900 K": [0.0051, 0.051, 0.51, 4.9]}, "c": {"300 K": [0.0078, 0.078, 0.78, 7.4], "600 K": [0.0059, 0.059, 0.59, 5.7], "900 K": [0.0048, 0.048, 0.48, 4.7]}}, "fermi_level_below_the_valence_band_top_eV": {"300 K": [-0.17, -0.11, -0.05, 0.02], "600 K": [-0.41, -0.29, -0.17, -0.05], "900 K": [-0.66, -0.48, -0.3, -0.12]}, "conductivity_mass_in_electron_masses": {"300 K": [3.1, 3.1, 3.1, 3.3], "600 K": [4.4, 4.4, 4.4, 4.6], "900 K": [5.6, 5.6, 5.7, 5.8]}, "seebeck_mass_in_electron_masses": {"300 K": [9.4, 9.4, 9.4, 9.4], "600 K": [8.5, 8.5, 8.5, 8.4], "900 K": [7.1, 7.1, 7.1, 6.9]}, "highest_power_factor_over_relaxation_time_1e10_W_per_m_K2_s": {"300 K": 33, "600 K": 43, "900 K": 42}, "doping_at_that_power_factor_per_cm3": {"300 K": 1e+21, "600 K": 1e+21, "900 K": 1e+21}, "seebeck_coefficient_at_that_power_factor_microvolt_per_K": {"300 K": 198, "600 K": 267, "900 K": 294}, "gap_of_these_bands_eV": 4.62}, "structure": {"cell": {"a": 5.147, "c": 13.513}, "sites": [["Zn", "3a", 0, 0, 0], ["Ti", "3b", 0, 0, 0.5], ["F", "18f", 0.0135, 0.4004, 0.2468]], "relaxed_in": "r²SCAN", "starting_structure": "a calculated one from the Materials Project"}, "ground_state": {"method": "r²SCAN", "program": "our DFT code", "energy_above_hull_meV_per_atom": 0, "magnetic_order": "none"}, "notes_on_the_results": {"notes": ["The bands have a gap of 4.62 eV, against a gap of 4.63 eV without spin–orbit coupling.", "Within 0.3 eV of their top, the valence bands have maxima at the zone-boundary point k = (0.5, 0, 0.5) (3 valleys), at the zone-boundary point k = (0, 0, 1.5) (one valley, 0.08 eV lower) and at the zone-boundary point k = (0.5, 0, 0.5) (3 valleys, 0.09 eV lower). Here k is in the reciprocal axes of the conventional cell. Valleys with a barrier of under 15 meV between them count as one.", "The highest power factor is sought among the dopings of 10¹⁷ to 10²¹ per cm³ that give the coefficient the carriers' own sign, and leave the Fermi level within 0.5 eV of the gap. At 300, 600 and 900 K it is still rising at one of those limits.", "The remaining notes are on the crystal's structure and ground state.", "An estimate puts this formula's other structure higher. It rests on a stored DFT result in ABINIT's r²SCAN, shifted by a fit to the scale of our DFT code's r²SCAN. Only the shift depends on a structure that a learned potential relaxed."]}, "run_times": {"this_property": ["Our DFT code, r²SCAN+SOC single point with band energies, 2 runs (8 atoms, 98 k-points): 8 s (bands at 200 k-points) and 11 s (bands at 60 k-points) on 16 vCPUs.", "BoltzTraP2, band interpolation and Boltzmann transport (8 atoms, 10 bands, 224 irreducible k-points): 8 s on 4 vCPUs (AMD EPYC).", "BoltzTraP2, band interpolation and search for valleys (8 atoms, 10 bands, 224 irreducible k-points): 2 s on 4 vCPUs (AMD EPYC).", "Together these used 5.7 vCPU-minutes."]}}